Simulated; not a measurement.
{"formula": "Ta2Ge", "space_group": "Pnma", "property": "dilute substitutional solute", "of": {"solute": "Si"}, "method": {"name": "r²SCAN supercell, relaxed in a fixed cell and corrected for its strain", "program": "dft", "known_error": "In pure non-magnetic metals, plain r²SCAN missed 22 measured heats of solution by 0.13 eV on average and up to 0.5, 32 changes of volume by 0.6 Å³ and up to 3.8, with transition metals' the worst, and 18 bindings with a vacancy by 0.07 eV and up to 0.2, and all three heats at saturation were 0.3 to 0.7 eV too high; no compound was checked."}, "notes": ["One atom of Si took the place of one of Ge or Ta in a supercell of 48 atoms that repeats every 9.8 Å, and the atoms were relaxed in the fixed cell. Each of three unlike sites was calculated.", "An element's sites are numbered in the order in which the structure lists them.", "The values leave out spin–orbit coupling."], "structure": {"cell": {"a": 6.804, "b": 3.522, "c": 8.443}, "sites": [["Ta", "4c", 0.0444, 0.25, 0.169], ["Ta", "4c", 0.1393, 0.25, 0.563], ["Ge", "4c", 0.2493, 0.25, 0.8584]], "relaxed_in": "r²SCAN", "starting_structure": "a calculated one from the Open Quantum Materials Database"}, "values": {"replaces": "Ge", "heat_of_solution_from_its_element_eV": -1.47, "chemical_potential_of_the_replaced_atom_for_that_heat_from_its_element_eV": -0.87, "heat_of_solution_at_saturation_eV": 0.15, "change_of_volume_Å3_per_solute_atom": -1.9}, "ground_state": {"method": "r²SCAN", "program": "dft", "energy_above_hull_meV_per_atom": 6, "magnetic_order": "none"}, "notes_on_the_results": {"notes": ["Its heat of solution on Ge is −1.47 eV, counted from Si (space group Fd-3m), so dissolving it gives off heat. That is for the growth of the host that favours the solute most, with a chemical potential, counted from the element at 0 K, of −0.87 eV for Ge, in equilibrium with solid Ta₅Ge₃ from our own calculations and solid Ta₃Ge from the Materials Project. The heat would be 2.09 eV on Ta2 and 2.12 eV on Ta1, in the growth that favours each. At saturation the heat on Ge is 0.15 eV, with chemical potentials, counted from the elements at 0 K, of −1.62 eV for Si and −0.87 eV for Ge, in equilibrium with solid Ta₅Ge₃ from our own calculations and solid Ta₅GeSi₂ (structure by analogy). That heat depends on how stable solid Ta₅Ge₃ and solid Ta₅GeSi₂ really are, for which only a predicted structure was used. The higher the heat at saturation, the less dissolves.", "With the Si on Ge, relaxing moves the nearest atoms: 9 Ta by 0.03 Å inwards on average. The Si stays on the site, and as nearest neighbours has 9 Ta at 2.55 to 2.94 Å. By the cell's stress and the host's bulk modulus, each atom of Si would shrink the crystal by 1.9 Å³, or 11% of a mean atom's volume. This state has no moments, and no run started with one on the solute.", "On Ta2 the Si would change the volume by −3.7 Å³, and has 4 Ge at 2.43 to 2.76 Å and 6 Ta at 2.68 to 2.92 Å. On Ta1 it would change the volume by +2.9 Å³, ends 0.95 Å off the site, and has 3 Ge at 2.47 to 2.75 Å and 5 Ta at 2.71 to 2.82 Å.", "No site between the atoms was calculated. Each cell was relaxed again after the Si had been pushed 0.3 Å off its place, so that no symmetry could hold it. That gained no more than 0.02 eV. A lower form may still have been missed. Zero-point motion and the entropy of vibrations are left out."]}, "run_times": {"this_property": ["Choice of a supercell: 3 s on 16 vCPUs (AMD EPYC).", "r²SCAN single point, 9 runs: from 12 s (12 atoms, 864 k-points) to 3.8 min (48 atoms, 6×6×6 k-mesh) on 16 vCPUs, summing to 14 min.", "r²SCAN relaxation in a fixed cell, 9 runs (48 atoms, 3×3×3 k-mesh): from 29 s (4 steps) to 1.8 min (6 steps) on 16 vCPUs, summing to 8.5 min.", "Together these used 6.0 vCPU-hours.", "Its runs, timed or not, include those on the perfect crystal, but not any shared ones behind its elements' energies and its competing phases."]}}